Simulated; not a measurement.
{"formula": "MgMn4Si8O22", "space_group": "P1", "property": "relaxed structure and formation energy", "method": {"name": "r²SCAN+U (U = 1.7 eV on Mn)", "program": "dft", "known_error": "On oxides and halides with a U in our tests, it missed measured formation enthalpies by 0.03 eV per atom and volumes by 1% on average. Its competing phases and elements may have used any of our builds. Put on one zero, their energies agreed within 0.13 meV per atom in nine of ten, but about one magnetic run in fifty ended in another state."}, "notes": ["A learned potential took the relaxation's first steps, and DFT finished it. No distortion of lower symmetry was looked for, except any that an order of spins or orbitals brings, so the crystal may be unstable against one.", "The hull is built from a list of measured and predicted phases of these elements, in the same method. Most of those were relaxed by a learned potential and then loosely by DFT, which in a few left the potential's cell as it was.", "The energies of the metals with a U, and of O₂, F₂ and Cl₂, each have a shift that is fitted to measured formation enthalpies.", "A label such as Mn1 counts that element's sites, in the structure's order.", "The formation energy is relative to hcp Mg, Mn's fitted energy, diamond Si and O₂'s fitted energy.", "Its gap is called direct or indirect in the zone of the magnetic cell, which is twice as large as the crystal's primitive cell and folds its bands.", "In our tests on oxides, the gap in r²SCAN with a U missed measured ones by 0.5 eV on average, and was about as often too wide as too narrow.", "r²SCAN+U can choose the wrong magnetic order, or give one to a crystal that really has none."], "caution": "Some of these results are doubtful; see the notes after them.", "structure": {"cell": {"a": 7.047, "b": 7.551, "c": 8.58, "alpha": 98.99, "beta": 103.59, "gamma": 107.59}, "sites": [["Mg", "1a", -0.0048, -0.0007, -0.0007], ["Mn", "1a", 0.2573, 0.167, 0.793], ["Mn", "1a", 0.4735, 0.4316, 0.5692], ["Mn", "1a", 0.7245, 0.1813, 0.7913], ["Mn", "1a", 0.9618, 0.4318, 0.5768], ["Si", "1a", 0.0876, 0.6024, 0.9682], ["Si", "1a", 0.1288, 0.0165, 0.4101], ["Si", "1a", 0.366, 0.4231, 0.161], ["Si", "1a", 0.3732, 0.787, 0.7969], ["Si", "1a", 0.556, 0.0219, 0.3974], ["Si", "1a", 0.6512, 0.591, 0.9632], ["Si", "1a", 0.8205, 0.8229, 0.5787], ["Si", "1a", 0.835, 0.1827, 0.2156], ["O", "1a", 0.2233, 0.5576, 0.124], ["O", "1a", 0.2212, 0.7894, 0.9165], ["O", "1a", 0.2212, 0.2148, 0.554], ["O", "1a", 0.257, 0.2157, 0.0308], ["O", "1a", 0.2597, 0.5967, 0.6449], ["O", "1a", 0.3069, 0.958, 0.3544], ["O", "1a", 0.4038, 0.3995, 0.3452], ["O", "1a", 0.4273, 0.9888, 0.7493], ["O", "1a", 0.5505, 0.4069, 0.8042], ["O", "1a", 0.5827, 0.5351, 0.1197], ["O", "1a", 0.589, 0.7679, 0.9081], ["O", "1a", 0.6127, 0.0499, 0.2297], ["O", "1a", 0.6189, 0.8522, 0.4647], ["O", "1a", 0.6853, 0.2201, 0.5437], ["O", "1a", 0.754, 0.6084, 0.6066], ["O", "1a", 0.8321, 0.1887, 0.0309], ["O", "1a", 0.9074, 0.6808, 0.0131], ["O", "1a", 0.9218, 0.9859, 0.7533], ["O", "1a", 0.9323, 0.3803, 0.3535], ["O", "1a", 0.9821, 0.0429, 0.2439], ["O", "1a", 0.9929, 0.422, 0.8078], ["O", "1a", 0.9953, 0.8504, 0.4804]], "relaxed_in": "r²SCAN+U (U = 1.7 eV on Mn)", "before_relaxation": {"source": "a calculated one from the Materials Project", "space_group": "P1", "cell": {"a": 7.13, "b": 7.669, "c": 8.694, "alpha": 99.02, "beta": 103.17, "gamma": 107.42}, "sites": [["Mg", "1a", 0, 0, 0], ["Mn", "1a", 0.2575, 0.1681, 0.7918], ["Mn", "1a", 0.4744, 0.4338, 0.567], ["Mn", "1a", 0.7238, 0.1801, 0.794], ["Mn", "1a", 0.9598, 0.4322, 0.5765], ["Si", "1a", 0.0831, 0.599, 0.967], ["Si", "1a", 0.1332, 0.0193, 0.4115], ["Si", "1a", 0.363, 0.4223, 0.1583], ["Si", "1a", 0.3694, 0.7853, 0.7975], ["Si", "1a", 0.5602, 0.0232, 0.4027], ["Si", "1a", 0.6469, 0.5883, 0.9602], ["Si", "1a", 0.8243, 0.8258, 0.581], ["Si", "1a", 0.8381, 0.1793, 0.2177], ["O", "1a", 0.2174, 0.554, 0.1219], ["O", "1a", 0.2168, 0.7864, 0.9174], ["O", "1a", 0.2224, 0.2163, 0.5542], ["O", "1a", 0.2571, 0.2162, 0.0296], ["O", "1a", 0.257, 0.5988, 0.6439], ["O", "1a", 0.3122, 0.9593, 0.3591], ["O", "1a", 0.4037, 0.3999, 0.342], ["O", "1a", 0.4273, 0.9886, 0.7549], ["O", "1a", 0.5493, 0.4046, 0.8026], ["O", "1a", 0.5783, 0.5335, 0.1164], ["O", "1a", 0.5829, 0.7627, 0.9051], ["O", "1a", 0.6196, 0.0456, 0.2356], ["O", "1a", 0.6216, 0.8558, 0.4728], ["O", "1a", 0.6845, 0.2214, 0.5463], ["O", "1a", 0.7571, 0.6106, 0.6049], ["O", "1a", 0.8308, 0.181, 0.0321], ["O", "1a", 0.902, 0.6772, 0.0107], ["O", "1a", 0.9253, 0.9861, 0.7553], ["O", "1a", 0.9324, 0.3771, 0.3526], ["O", "1a", 0.9902, 0.044, 0.2444], ["O", "1a", 0.9911, 0.42, 0.8077], ["O", "1a", 0.9969, 0.8551, 0.4807]]}}, "values": {"formation_energy_eV_per_atom": -2.805, "energy_above_hull_meV_per_atom": 56, "band_gap_eV": 0.8, "gap_is_direct": true, "least_direct_gap_eV": 0.8, "density_g_per_cm3": 3.32, "volume_Å3_per_atom": 11.72, "magnetic_order": "antiferromagnetic", "kind_of_order_is_decided_in_this_method": true, "net_moment_μB_per_formula_unit": 0.0, "dimensions_of_bonding": 3, "is_polar": true, "nearest_neighbours_Å": {"Si–O": 1.59, "Mn–O": 1.83, "Mg–O": 1.99}, "neighbours": {"Mg": "7 O (5 at 1.99 to 2.33 and 2 at 2.69 to 2.71 Å)", "Mn1": "5 O at 2.02 to 2.27 Å [distorted MnO₅ square pyramid]", "Mn2": "6 O (4 at 1.83 to 2.01 and 2 at 2.36 to 2.51 Å) [MnO₆ octahedron, uneven bonds, angles 76 to 111°]", "Mn3": "6 O at 2.00 to 2.38 Å [MnO₆ octahedron, uneven bonds, angles 74 to 104°]", "Mn4": "5 O (4 at 1.84 to 2.04 and 1 at 2.29 Å) [distorted MnO₅ square pyramid; 1 more O at 2.82 Å]", "Si1, Si2, Si3, Si4, Si5, Si6, Si7 and Si8": "4 O at 1.59 to 1.69 Å [SiO₄ tetrahedron, angles 97 to 118°]", "O1, O6, O10, O12, O13 and O22": "2 Si at 1.60 to 1.66 Å (127 to 142° apart)", "O2 and O11": "2 Si at 1.63 to 1.65 Å (125 to 134° apart) and 1 Mg at 2.69 to 2.71 Å", "O3, O8 and O21": "1 Si at 1.60 to 1.63 Å and 2 Mn at 1.96 to 2.15 Å", "O4 and O16": "1 Si at 1.59 to 1.62 Å, 1 Mg at 1.99 to 2.11 Å and 1 Mn at 2.00 to 2.02 Å", "O5 and O15": "1 Si at 1.62 Å and 2 Mn (1 at 1.94 to 1.98 and 1 at 2.29 to 2.36 Å)", "O7 and O19": "1 Si at 1.59 to 1.60 Å and 1 Mn at 1.83 to 1.84 Å (Si–O–Mn 131 to 167°)", "O9": "1 Si at 1.63 Å and 3 Mn (1 at 2.01, 1 at 2.27 and 1 at 2.38 Å)", "O14": "1 Si at 1.64 Å and 3 Mn (1 at 2.04, 1 at 2.15 and 1 at 2.51 Å)", "O17 and O20": "2 Si at 1.63 to 1.69 Å (132 to 135° apart) and 1 Mg at 2.10 to 2.33 Å", "O18": "1 Si at 1.63 Å, 1 Mg at 2.03 Å and 2 Mn at 2.26 and 2.35 Å"}, "shortest_distances_of_other_pairs_Å": {"Mg–Si": 2.79, "Si–Si": 2.89, "Mg–Mn": 3.0, "Mn–Si": 3.12, "Mn–Mn": 3.22}, "lowest_mixture_of_other_formulas": [{"formula": "SiO2", "space_group": "P3_221", "share_of_atoms": 0.429, "formation_energy_eV_per_atom": -3.12, "structure_is_from": "the Materials Project"}, {"formula": "MgMnSi2O6", "space_group": "Pbca", "share_of_atoms": 0.286, "formation_energy_eV_per_atom": -2.944, "structure_is_from": "the Materials Project"}, {"formula": "Mn7SiO12", "space_group": "I4_1/acd", "share_of_atoms": 0.191, "formation_energy_eV_per_atom": -2.225}, {"formula": "MnSiO3", "space_group": "P-1", "share_of_atoms": 0.095, "formation_energy_eV_per_atom": -2.711, "structure_is_from": "the Materials Project"}], "energy_above_that_mixture_meV_per_atom": 56}, "notes_on_the_results": {"notes": ["Through its 7 O, Mg shares edges with 2 Mn and 3 Si, and corners with 5 Si. Through its 5 to 6 O, each Mn shares edges with 0 to 1 Mg and 2 to 3 Mn, and corners with 1 Mn (Mn–O–Mn 110 to 113°) and 5 to 6 Si. Through its 4 O, each Si shares an edge with 0 to 1 Mg, and corners with 0 to 2 Mg, 2 to 4 Mn and 2 to 3 Si (Si–O–Si 125 to 142°).", "No other structure of this formula was found to lie lower.", "Occupations of the d shells' natural orbitals, out of 1 for each spin, with U = 1.7 eV on Mn: Mn1, majority 1.00 × 2, 0.99 × 2, 0.97 and minority 0.10, 0.07, 0.04, 0.02 × 2; Mn2, majority 1.00 × 2, 0.99, 0.98, 0.44 and minority 0.23, 0.11, 0.09, 0.07, 0.05; Mn3, majority 1.00 × 3, 0.99, 0.95 and minority 0.11, 0.07, 0.04, 0.03, 0.02; Mn4, majority 1.00 × 2, 0.99, 0.98, 0.49 and minority 0.22, 0.10, 0.08, 0.07, 0.04.", "The electrons with a U may settle in several states, and this is the lowest that a search found in this cell."]}, "run_times": {"relaxation_and_ground_state": ["The learned potential PET-OMat, first guess at the structure, which DFT may not use (35 atoms): 22 s on 4 vCPUs (AMD EPYC).", "r²SCAN+U single point, 50 runs (spin-polarised): from 14 s (70 atoms, 8 k-points, light settings) to 86 s (70 atoms, 48 k-points) on 16 vCPUs, summing to 33 min.", "r²SCAN+U search for the lowest filling of the orbitals (35 atoms, 8 k-points, spin-polarised, light settings): 2.1 min on 4 vCPUs (AMD EPYC).", "r²SCAN+U search for the lowest filling of the orbitals (70 atoms, 4 k-points, spin-polarised, light settings): 35 s on 16 vCPUs (AMD EPYC).", "r²SCAN+U relaxation, 3 runs (35 atoms, 48 k-points, spin-polarised): from 80 s (7 steps) to 85 s (8 steps) on 16 vCPUs (AMD EPYC), summing to 4.1 min.", "r²SCAN+U single point with band energies, 2 runs (70 atoms, 48 k-points, spin-polarised): 2.6 min (bands at 30 k-points) and 6.5 min (bands at 133 k-points) on 16 vCPUs (AMD EPYC).", "Together these used 13 vCPU-hours."]}}